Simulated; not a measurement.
{"formula": "BaP", "space_group": "P-62m", "property": "orbital make-up of the electronic states", "method": {"name": "r²SCAN+rVV10, with Löwdin's projections of the states", "program": "our DFT code", "known_error": "In our tests on 61 crystals, our DFT code and VASP agreed within 0.05 eV on a centre and 1 point on a share nine times in ten, but another choice of orbitals often changes a share by 10 to 60% of itself, and typically moves a centre by 0.1 eV, or by 0.3 for an early metal's d and 0.7 for a metal's p."}, "notes": ["Our DFT code projects the states on free atoms' orbitals, made orthogonal by Löwdin's method, and our own script averages over energy, so counts and shares are approximate.", "A shell's centre is the mean energy of the middle 80% of its filled states, over all its element's atoms, and its marks are the means around their 10% and 90% points. Its count includes its share of the bonds, so a formally empty shell has one too.", "Energies are from the valence-band top, and states are counted down to −17 eV. A shell may have gaps between its marks, so its centre is a mean and needn't be a level. Weight in a distant band can pull a mark far out, and the centre too.", "The shares of the highest filled and the lowest empty state are means over any states that are degenerate with them. Those within 0.3 eV can differ, since a flatter band nearby can outweigh that state.", "The rest of the states lies in shells that aren't named, such as most elements' outer s, or in no orbital, as between the atoms. Most metals' empty p shells aren't projected on, so their neighbours' counts and shares take in part of that weight.", "The empty d shell of Ba is projected on for the shares, and not for the counts.", "The d shell of Ba is wide enough to take in part of the neighbours' states, so its weight in the filled states can be too high.", "These states are calculated without spin–orbit coupling, which would split Ba 5p."], "caution": "The crystal's structure or ground state is in some doubt; see the notes after the results.", "values": {"filled_shells": {"Ba 5p": {"electrons_per_atom": 6.0, "centre_eV": -13.14, "lower_mark_eV": -13.6, "upper_mark_eV": -12.3}, "P 3p": {"electrons_per_atom": 4.5, "centre_eV": -1.76, "lower_mark_eV": -5.1, "upper_mark_eV": -0.2}}, "shares_within_0.3_eV_of_the_valence_band_top_percent": {"P 3p": 72, "Ba 5d": 22, "the rest": 7}, "shares_within_0.3_eV_of_the_conduction_band_bottom_percent": {"Ba 5d": 62, "P 3p": 17, "the rest": 21}, "shares_of_the_highest_filled_state_percent": {"P 3p": 76, "Ba 5d": 17, "the rest": 7}, "shares_of_the_lowest_empty_state_percent": {"Ba 5d": 48, "P 3p": 21, "the rest": 31}}, "structure": {"cell": {"a": 8.471, "c": 6.382}, "sites": [["Ba", "3f", 0.3006, 0, 0], ["Ba", "3g", 0.6375, 0, 0.5], ["P", "2e", 0, 0, 0.3252], ["P", "4h", "1/3", "2/3", 0.1799]], "relaxed_in": "r²SCAN+rVV10", "starting_structure": "a calculated one from the Open Quantum Materials Database"}, "ground_state": {"method": "r²SCAN+rVV10", "program": "our DFT code", "energy_above_hull_meV_per_atom": 3, "magnetic_order": "none"}, "notes_on_the_results": {"notes": ["The highest energy at which Ba 5p holds most of the states is −12.73 eV, and the next band begins 1.55 eV above that.", "The remaining notes are on the crystal's structure and ground state.", "At its size, the gap in r²SCAN+rVV10 is typically 20 to 40% too narrow, by our tests, and can be under half the real one."]}, "run_times": {"this_property": ["Our DFT code, r²SCAN+rVV10 single point with density of states, 2 runs (12 atoms, 80 k-points, 576-point k-mesh for the density of states): 25 to 37 s each on 16 vCPUs (AMD EPYC).", "Of these, the runs added for the analysis of the shells (methods run: r²SCAN+rVV10) used 9.9 vCPU-minutes.", "Of these, the runs added for the analysis of the band edges (methods run: r²SCAN+rVV10) used 6.7 vCPU-minutes.", "A calculation may also rest on runs that weren't added for it."]}}